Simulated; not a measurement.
{"formula": "MoSe2", "space_group": "P6_3/mmc", "property": "the gap and the moments in a hybrid functional", "method": {"name": "a hybrid functional, starting from the crystal as relaxed in r²SCAN+rVV10", "program": "dft", "settings": {"hybrid": "PBE0"}, "run_in": "PBE0", "as_run": ["The DFT code calculated the crystal as relaxed in r²SCAN+rVV10, with no atom moved, in PBE0, which has 25% exact exchange at every range, with the rest of exchange and correlation from PBE."], "in_general": "Bands and any moments are made self-consistent in the hybrid from the ground state's magnetic order, with atoms held and without spin–orbit coupling. The less a crystal screens, the more exact exchange it needs. In our tests against 125 nonmagnetic solids' measured gaps, HSE06 was mostly nearer where PBE0 gave under 5 eV, which averaged 0.5 too wide. PBE0 was nearer above. Beyond 6.5 eV both fell short. The DFT code gives the levels and the moments, and our own scripts find the band edges among them."}, "notes": ["The DFT code calculated the crystal as relaxed in r²SCAN+rVV10, with no atom moved, in PBE0, which has 25% exact exchange at every range, with the rest of exchange and correlation from PBE."], "structure": {"cell": {"a": 3.305, "c": 13.092}, "sites": [["Mo", "2c", "1/3", "2/3", 0.25], ["Se", "4f", "1/3", "2/3", 0.6234]], "relaxed_in": "r²SCAN+rVV10", "starting_structure": "a calculated one from the Materials Project"}, "values": {"band_gap_by_PBE0_in_eV": 2.05}, "notes_on_the_results": {"notes": ["Band gap (PBE0): 2.05 eV, indirect, from Γ to a point near k = (0.18, 0.18, 0). The least direct gap is 2.45 eV, at K. r²SCAN+rVV10's own gap is 0.98 eV, and its least direct gap is 1.49 eV. Here k is in the reciprocal axes of the conventional cell."]}, "run_times": {"this_calculation": ["PBE0 single point (6 atoms, 128 k-points): 12 s on 16 vCPUs (Intel Xeon).", "PBE0 single point with band energies (6 atoms, 128 k-points, bands at 3 k-points): 20 s on 16 vCPUs (Intel Xeon).", "Together these used 8.5 vCPU-minutes."]}}